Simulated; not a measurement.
{"film": "Mo", "face": "Mo(110)", "precursor": "MoOCl4", "co_reactants": ["O2"], "about": "A calculated cycle of thermal atomic layer deposition (ALD), in growth on one face of the film itself, so it says nothing of nucleation on another material. Its values are calculated, and use a measurement only where they say so. The precursor and the process may never have been tried, and volatility wasn't calculated. * marks an adsorbed species, (g) a gas and (s) a solid. Formulas show which atoms are joined, and no multiple bonds.", "caveat": "In rev-vdW-DF2's tests of this slab with Cl, CO and an adatom, a finer k-mesh than the energies' moved an energy of adsorption by up to 0.03 eV (1.5%), a wider cell (where the site was the same) by 0.02 eV (0.8%), and more held layers by 0.02 eV (0.9%), where the percentages are of those energies' mean size.", "series": ["Thermal ALD on Mo(110) with O2, in which the metal's precursor changes", "Thermal ALD on Mo(110) from MoOCl4, in which the co-reactant changes", "Thermal ALD from MoOCl4 and O2, in which the film or its face changes"], "conditions": "MoOCl4 at 10 Pa for 2 s, then O2 at 100 Pa for 10 s, each followed by 5 s in vacuum.", "method": {"slab": "The slab was cut from the crystal at rev-vdW-DF2's lattice (a = 3.149 Å), and is 6.7 Å thick, with its lowest 50% of atoms held.", "dft": "Plane-wave PAW DFT in our DFT code. Each adsorbed fragment and each step was calculated alone on a slab about 11 to 14 Å wide. Learned potentials proposed poses and paths, and rev-vdW-DF2 gave the structures and the adsorbates' harmonic vibrations. r²SCAN+rVV10, optB88-vdW and RPBE are single points on those. optB88-vdW is close kin to rev-vdW-DF2, so their agreement shows little. RPBE has no dispersion, and can leave a molecule unbound on those structures, which acts as a false barrier to its landing, so its kinetics means little for bulky precursors.", "network": "The steps were listed by rule: the loss of each ligand, the scissions of small fragments, chosen transfers of H and of ligands, and the ways to volatile products. A step outside that list may be faster. A metal complex or silane that any of our cycles doses is taken only in the pose in which it lands, even where a step makes it on the face. Some have a form that is lower by 0.2 to about 2 eV, so such a step can be far too slow.", "rates": "Harmonic transition-state theory, on the adsorbates' own modes less a saddle's lowest, with those under 50 cm⁻¹ raised to that, and ideal gases with their full entropy. There's no tunnelling, and equivalent paths count once. Diffusion and a molecule's landing in its adsorbed state are assumed to have no barrier. An atom joins or leaves a solid, with no barrier, as a bare adatom. On a flat face a lone one usually lies well above the solid, so the last ligand may leave more easily at a real step or island. A metal atom can also do so with one of the face's O, as at a kink, and in a further run with one halogen. Either can give etching, which may or may not be real. Where DFT's layers of a compound film's own elements, or of Al or Zn, gather into islands, atoms also pass straight between those and the solids, which can speed etching as well as growth, though a step's values are a lone adatom's. Other atoms first have to leave theirs.", "simulation": "Our own mean-field rate equations, with 15 sites a nm² and nothing fitted to measurements, ran from the clean face for up to 100 cycles. Residues can go on building up for thousands, so even a growth that isn't marked as still changing may later fall, or stop. By-products never return, one with a metal, Si or B but no C or H leaves no faster than its vapour pressure in that functional allows (where it isn't also a reactant, and the calculated solids and 100 Pa of O2 can make it up; RPBE's is often many powers of ten above the others', and can give false etching), and the face keeps its structure. In a cycle, residues stay on top and block the face, and a solid that their chemical potentials favour is only noted. The precursor was also run by itself, on the steps that all its cycles on this face share, and once more with its metal's carbides, nitrides, oxides and phosphides free to grow and one atomic layer of the film within reach. Any carbon of its own can also become graphite, with no barrier, in a third such run, and in no other. In those three its own O, and its N except on a nitride, are crowded as its other fragments are. No other solid has a surface of its own, so the model can miss the growth of an oxide that ends a real window. The cycles ended sooner only where they repeated exactly, or were very slow to integrate. Any others are marked as still changing if their deposit varied by over 5% plus 0.005 atoms a nm² in the last 30, unless they swing. A swing's mean can depend on the time steps. Bare foreign adatoms that are under 1e-20 a site name no solid, unless the face also holds islands of them, or bare carbon chains.", "crowding": "A fragment's binding weakens as in DFT's layers of it, or of one with the same two or more atoms other than H, and steeply beyond the densest, which a small cell can make too sharp for a large ligand. Any other, and NH3, is raised by the layer's spreading pressure times its van der Waals footprint, and if it's volatile by at most its binding. Any attraction in DFT's layers is left out, unless single atoms gather into islands. A gas with a calculated vapour pressure counts as volatile above 1e-4 Pa, a sharp switch that can itself start or stop the growth. Only this cycle's own layers lend their curves, so another cycle on this face may crowd the same fragment differently. A molecule that may lie on top of the layer takes almost no room, so one that evaporates slowly can pile up past a layer. A metal complex's saddle is raised as its reactants are, and any other by the mean of its two sides. There are no hydrogen bonds between unlike species, so NH3 and H2O are hindered too much. In 5678 of our rev-vdW-DF2 calculations of a fragment or a saddle in a layer of another, made after this rule was chosen, the mean rise was 0.52 eV, and 0.80 eV by this rule, whose mean error was 0.50 eV (77% of the rises' mean size). 40% of those layers were of O, CO, Cl or F, and 75% on pure metals. A full layer can jam, since a step's products need their whole size in it, which can give a false lack of growth. Growth can be very sensitive to those sizes: making one residue 7% smaller cut one cycle's a hundredfold, and giving fragments that differ only in H their own sizes, in place of one, moved some onsets by over 200 K, in several functionals alike. The model also assumes that H crowds only H, that bare metal atoms crowd only each other, that a co-reactant's own O, N, halogen, Si, B, Al or Zn species crowd only each other (but for O beside a halide or oxide precursor), and that all the rest crowd each other. In DFT's layers those groups do crowd each other. The assumption stands in for a real layer's defects and for reactions on top of it, so the groups' amounts can add up to more than a real face holds. One further run has a single group."}, "checks_against_measurements": ["This model missed our pass mark against published processes (70% of each outcome right, and temperatures within 50 K, better than guessing their median and 75% in order). So did an earlier version, whose cases guided its changes. It ran at its own doses, on flat faces, and is fitted to no case, but wasn't built blind to any. Growth counted, self-limited or not, at any temperature that the paper tried, unless one foreign solid stayed favoured. The figures are rev-vdW-DF2's. Its new cases are too few for a pass. Of 6 processes that grew the metal, it grew it in 3, but all of those are just old cases with one more dose. In 6 that grew an oxide or a nitride, it grew no metal, but nothing else either. For 7 precursors, its temperatures of decomposition were a mean 219 K from the published ones (42% of the absolute temperature; +162 K with its sign), or 120 K (23%; +40 K) if their carbon can become graphite, against 85 K for guessing their median. Many of the published ones are only upper bounds, and one is disputed. On the old cases, which are no test of the changes, it grew the metal in 19 of the 24 that did (RPBE in 4, and rev-vdW-DF2 in 2 if every adsorbate crowds every other), and wrongly in 3 of the 11 that didn't. It was off by 78 K (16%; +58 K) in 18 lowest reported temperatures of growth, against 47 K for guessing, and by 267 K (50%; +255 K) in 8 of decomposition, or 126 K (24%; +37 K) with graphite, against 86 K. Temperatures outside 50 to 650 °C count as those ends, and without graphite 9 of the 15 precursors didn't decompose below 650 °C. Most of the processes that grew the metal burn the ligands of Ru, Rh or Ir, and none confirms the model's growth from a chloride, or of a silicide or an aluminide.", "The model also missed our pass mark on published processes for Co, Cu, Ni, Pt, W and four nitrides, with no silicide or aluminide among them. They were listed beforehand, but the model was then changed after runs on closely related cycles, and a few weren't calculated. In rev-vdW-DF2 it grew the metal in 13 of 15 that did (7 if every adsorbate crowds every other, and 4 in RPBE), though two of those were only a Cu precursor's own decomposition. The count stayed at 13 until more of nitrogen's steps were added, which made it 14, but that came after these results had been seen, so the gain is no test. It grew the metal in just 2 of 12 more that had been set aside as poorer tests. It grew a conducting nitride in 2 of 10 that did, and only from 450 °C. Of 28 that gave an oxide, another nitride or nothing, it wrongly grew the conductor in 11 (4 with that crowding), and nothing in 14. With O₂ or O₃ as the only co-reactant, all 12 processes of Co, Cu, Ni and W really gave oxides, but it gave the metal in 7. It was off by a mean 122 K (23% of the absolute temperature; +89 K with its sign) in 11 lowest reported temperatures of growth, most of all on the nitrides, against 79 K for guessing their median. In 11 temperatures of decomposition, many only bounds and none on Cu or Ni, it was off by 264 K (51%; +264 K), or 135 K (26%; +84 K) with graphite, against 66 K. Those figures count as 650 °C the 2 that didn't grow below that, and the 7 that didn't decompose (1 with graphite).", "Against the tabulated enthalpies of 26 whole reactions of 12 precursors (halides, carbonyls and RuO₄), for each molecule of precursor, the mean absolute error was 1.57 eV (47% of the mean size) in rev-vdW-DF2, 1.59 (47%) in r²SCAN+rVV10, 1.94 (57%) in optB88-vdW and 1.76 (52%) in RPBE. Every one was too far uphill in every method, so the methods' spread doesn't show this error. VASP repeated three of them in all but RPBE, and was a further 0.05 to 0.36 eV uphill (2% to 13% of the error). In rev-vdW-DF2, 93 differences between them of over 0.3 eV (5.1 on average) were 15% off, and 95% had the right sign. So rev-vdW-DF2 missed our pass mark (0.5 eV and 15%). For 3 that burn two precursors' ligands, the mean absolute error was 5.53 eV (8.9% of the mean size) in rev-vdW-DF2, 4.46 (7.1%) in r²SCAN+rVV10, 5.67 (9.1%) in optB88-vdW and 4.88 (7.8%) in RPBE. So rev-vdW-DF2 missed our pass mark (the same).", "Against 15 barriers of small molecules on Ru, Rh, Ir and NiAl, derived from measurements (three are those of functionals that match molecular beams, one of them RPBE), the mean absolute error was 0.41 eV (46% of the mean size) in rev-vdW-DF2, 0.50 (55%) in r²SCAN+rVV10, 0.35 (39%) in optB88-vdW and 0.16 (18%) in RPBE. On average rev-vdW-DF2 put the 7 from the gas 0.56 eV (77%) too low, the 5 splittings on the surface 0.29 eV (31%) too low and the 3 recombinations 0.28 eV (22%) too high. In rev-vdW-DF2, 29 differences between them of over 0.2 eV (0.87 on average) were 58% off, and 86% had the right sign. So rev-vdW-DF2 missed our pass mark (0.2 eV and 25%, with differences under 50% off and 85% right in sign). RPBE met it. Trends between faces are barely tested. No measured case had a halogen, a precursor or a large ligand, or was on Mo or a silicide.", "Against 9 binding energies of H, O and small molecules on Ru, Rh and Ir, derived from measurements, the mean absolute error was 0.33 eV (29% of the mean size) in rev-vdW-DF2, 0.49 (43%) in r²SCAN+rVV10, 0.33 (29%) in optB88-vdW and 0.29 (25%) in RPBE. In rev-vdW-DF2, all of them were too strong. RPBE's error is mostly that of NH₃ and two alkanes, which it binds too weakly or not at all. In rev-vdW-DF2, 7 differences between them of over 0.2 eV (0.61 on average) were 25% off, and 100% had the right sign. So rev-vdW-DF2 missed our pass mark (0.2 eV and 25%, with differences under 50% off and 85% right in sign). Trends between faces are barely tested. No measured case had a halogen, a precursor or a large ligand, or was on Mo or a compound."], "this_network": {"fragments": 18, "steps": {"with a saddle": 19, "with no saddle on their lowest proposed path": 1, "dropped, since a fragment of theirs falls apart by itself": 1}, "layers": 2}, "how_steps_are_given": "Each functional's list is the reaction energy and the barrier (electronic, in eV), and log10 of the rate constant per second at 200, 300 and 400 °C. All are for the bare face, and count from reactants that lie apart, so crowding changes them. A rate is the constant times each reactant's coverage, and a landing's is for one site at its dose's pressure. The bonds and the prefactor are rev-vdW-DF2's, and the prefactor goes with the electronic barrier at 300 °C. The lists of fastest steps rank only scissions, chosen transfers and desorption, and not additions or most other reverse steps, which may be faster.", "cycle": {"simulation": "rev-vdW-DF2's at 400 °C", "outcome": "no growth of Mo, with solid MoO2 favoured", "route": "A closed route for one unit of film, which doesn't run at any useful rate. It's pieced together from the commonest steps in any of that simulation's cycles, with a preference for taking up a co-reactant and for ordinary by-products. On balance this route takes up no O2.", "net": {"reaction": "MoOCl4(g) → Mo(s) + 2 Cl2(g) + 1/2 O2(g)", "electronic energy, and free energy at 200, 300 and 400 °C with each gas at 1 bar, in eV": {"rev-vdW-DF2": [6.66, 5.67, 5.48, 5.29], "r²SCAN+rVV10": [7.02, 6.03, 5.84, 5.65], "optB88-vdW": [6.89, 5.9, 5.7, 5.51], "RPBE": [6.66, 5.67, 5.48, 5.29]}, "agreement": "The functionals agree on the sign at 300 °C, where they differ by up to 0.36 eV, or 6% of its mean size.", "by_other_methods": {"about": "Enthalpy at 298 K, partly from measurement. The gases and the solid's free atoms are in each method, in Gaussians, with rev-vdW-DF2's vibrations. The atoms condense by their elements' measured enthalpies of sublimation (CRC Handbook, 2000), and a compound forms from its elements in rev-vdW-DF2. It has no spin–orbit coupling, whose lowering of a heavy atom would put deposition further downhill. No rate or simulation uses it. Against the tabulated enthalpies of 12 reductions of gaseous halides and oxides by H₂, the mean absolute error was 0.46 eV (20% of the mean size) in ωB97M-V, 0.55 (23%) in ωB97M(2) and 0.35 (15%) in CCSD(T). So ωB97M-V missed our pass mark (0.5 eV and 15%). On the 26 reactions by which the slabs' methods were checked, the mean absolute error was 0.72 eV (21% of the mean size) in ωB97M-V, 0.85 (25%) in ωB97M(2) and 0.32 (9.4%) in CCSD(T). On the 3 that burn ligands, the mean absolute error was 1.68 eV (2.7% of the mean size) in ωB97M-V, 1.68 (2.7%) in ωB97M(2) and 0.32 (2.1%) in CCSD(T) (on the 1 that gave a value). No scored case had Rh or Ir.", "enthalpy_at_25_°C_eV": {"CCSD(T)": 5.56, "ωB97M-V": 5.08, "ωB97M(2)": 6.05}}}, "doses": [{"dose": "MoOCl4", "sum": "MoOCl4(g) → Mo(s) + 2 Cl2(g) + O*", "steps": [{"step": "MoOCl4(g) → MoOCl4*", "rev-vdW-DF2": [-6.07, 0.0, 3.7, 3.7, 3.6], "r²SCAN+rVV10": [-6.79, 0.0, 3.7, 3.7, 3.6], "optB88-vdW": [-5.98, 0.0, 3.7, 3.7, 3.6], "RPBE": [-3.88, 0.0, 3.7, 3.7, 3.6]}, {"step": "MoOCl4* → MoCl4* + O*", "note": "In DFT further bonds parted beyond its top.", "rev-vdW-DF2": [-1.16, 0.16, 10.8, 11.0, 11.2], "r²SCAN+rVV10": [-1.18, 0.18, 10.5, 10.8, 11.0], "optB88-vdW": [-1.22, 0.12, 11.1, 11.4, 11.5], "RPBE": [-1.12, 0.12, 11.1, 11.3, 11.5], "bonds_at_the_saddle": "Mo–O 2.56 Å", "log10_prefactor": 12.4}, {"step": "MoCl4* → MoCl2* + 2 Cl*, with no saddle by assumption", "note": "Many starts of MoCl4* fell apart as they relaxed on the learned potential PET-MAD, so the simulation lets it split and rejoin with no saddle, beside any path that has one. DFT didn't test that.", "reaction_energy_eV": {"rev-vdW-DF2": -0.99, "r²SCAN+rVV10": -0.95, "optB88-vdW": -0.99, "RPBE": -1.17}}, {"step": "MoCl2* → MoCl* + Cl*", "rev-vdW-DF2": [0.04, 0.38, 8.8, 9.5, 10.0], "r²SCAN+rVV10": [-0.01, 0.35, 9.1, 9.8, 10.2], "optB88-vdW": [0.06, 0.4, 8.6, 9.3, 9.9], "RPBE": [0.11, 0.49, 7.7, 8.6, 9.2], "bonds_at_the_saddle": "Mo–Cl 2.88 Å", "log10_prefactor": 12.8}, {"step": "MoCl* → Mo* + Cl*", "rev-vdW-DF2": [-0.3, 0.09, 11.7, 11.9, 12.0], "r²SCAN+rVV10": [-0.32, 0.08, 11.8, 12.0, 12.1], "optB88-vdW": [-0.28, 0.09, 11.7, 11.9, 12.0], "RPBE": [-0.19, 0.14, 11.2, 11.5, 11.6], "bonds_at_the_saddle": "Mo–Cl 2.72 Å", "log10_prefactor": 12.7}, {"step": "2 Cl* → Cl2(g)", "times": "2", "note": "No minimum was found for Cl2*, whose pieces stand for it.", "rev-vdW-DF2": [6.01, 6.01, -47.2, -36.2, -28.5], "r²SCAN+rVV10": [6.52, 6.52, -52.7, -40.7, -32.3], "optB88-vdW": [6.01, 6.01, -47.2, -36.2, -28.5], "RPBE": [5.07, 5.07, -37.2, -28.0, -21.5], "log10_prefactor": 16.6}, {"step": "Mo* → Mo(s)", "reaction_energy_eV": {"rev-vdW-DF2": -1.12, "r²SCAN+rVV10": -1.18, "optB88-vdW": -1.03, "RPBE": -0.99}}]}, {"dose": "O2", "sum": "O* → 1/2 O2(g)", "steps": [{"step": "2 O* → O2*, with no saddle by assumption", "times": "1/2", "note": "Many starts of O2* fell apart as they relaxed on the learned potential PET-MAD, so the simulation lets it split and rejoin with no saddle, beside any path that has one. DFT didn't test that.", "reaction_energy_eV": {"rev-vdW-DF2": 6.85, "r²SCAN+rVV10": 7.38, "optB88-vdW": 6.89, "RPBE": 6.29}}, {"step": "O2* → O2(g)", "times": "1/2", "rev-vdW-DF2": [1.65, 1.65, -1.2, 1.7, 3.7], "r²SCAN+rVV10": [1.42, 1.42, 1.2, 3.7, 5.4], "optB88-vdW": [1.7, 1.7, -1.8, 1.2, 3.3], "RPBE": [1.24, 1.24, 3.1, 5.3, 6.8], "log10_prefactor": 16.2}]}]}, "competing_reactions": {"fastest_steps_of_each_reactant_and_ligand": {"MoOCl4*": [{"step": "MoOCl4* → MoOCl2* + 2 Cl*, with no saddle by assumption", "note": "Many starts of MoOCl4* fell apart as they relaxed on the learned potential PET-MAD, so the simulation lets it split and rejoin with no saddle, beside any path that has one. DFT didn't test that.", "reaction_energy_eV": {"rev-vdW-DF2": -1.42, "r²SCAN+rVV10": -1.4, "optB88-vdW": -1.46, "RPBE": -1.45}}, {"step": "MoOCl4* → MoOCl3* + Cl*", "rev-vdW-DF2": [-1.06, 0.0, 12.2, 12.2, 12.2], "r²SCAN+rVV10": [-1.11, 0.0, 12.3, 12.3, 12.3], "optB88-vdW": [-1.06, 0.0, 12.3, 12.3, 12.3], "RPBE": [-0.89, 0.0, 12.3, 12.3, 12.3], "bonds_at_the_saddle": "Mo–Cl 2.58 Å", "log10_prefactor": 12.3}, {"step": "MoOCl4* → MoCl4* + O*", "values": "as above"}, {"step": "MoOCl4* → MoOCl4(g)", "rev-vdW-DF2": [6.07, 6.07, -46.6, -35.5, -27.7], "r²SCAN+rVV10": [6.79, 6.79, -54.3, -41.8, -33.1], "optB88-vdW": [5.98, 5.98, -45.6, -34.7, -27.0], "RPBE": [3.88, 3.88, -23.3, -16.2, -11.3], "log10_prefactor": 17.9}], "O2*": [{"step": "O2* → 2 O*", "rev-vdW-DF2": [-6.85, 0.08, 11.6, 11.7, 11.8], "r²SCAN+rVV10": [-7.38, 0.05, 11.9, 12.0, 12.1], "optB88-vdW": [-6.89, 0.08, 11.6, 11.8, 11.9], "RPBE": [-6.29, 0.14, 11.0, 11.2, 11.4], "bonds_at_the_saddle": "O–O 1.30 Å", "log10_prefactor": 12.4}, {"step": "O2* → O2(g)", "values": "as above"}]}, "the_precursor_alone": {"about": "One dose and purge of the precursor on the clean face at 400 °C, in rev-vdW-DF2's simulation.", "gases_given_off_less_taken_up_per_nm2": {"MoOCl4(g)": -16, "MoCl4(g)": 13, "Cl2(g)": 4.3, "MoOCl3(g)": 1.4, "MoO2Cl2(g)": 0.037}, "left_on_each_nm2": {"O*": 14}, "doubt": "For its gases to leave at 400 °C, the model's crowding has to weaken their binding: MoCl4's by at least 3.1 eV, Cl2's by at least 3.7 eV and MoOCl3's by at least 2.6 eV. On a real face they may stay, or react in another way.", "one_of_its_routes": "MoOCl4(g) → MoCl4(g) + O*", "steps": [{"step": "MoOCl4(g) → MoOCl4*", "values": "as above"}, {"step": "MoOCl4* → MoCl4* + O*", "values": "as above"}, {"step": "MoCl4* → MoCl4(g)", "rev-vdW-DF2": [5.74, 5.74, -42.1, -31.6, -24.3], "r²SCAN+rVV10": [5.91, 5.91, -43.9, -33.1, -25.5], "optB88-vdW": [5.64, 5.64, -41.0, -30.7, -23.5], "RPBE": [3.59, 3.59, -19.2, -12.7, -8.2], "log10_prefactor": 18.9}]}, "by_thermodynamics": {"about": "Each reactant's most favourable overall reaction by itself or with the film, whatever its rate, among the calculated solids and this network's gases, by rev-vdW-DF2's free energy at 300 °C.", "MoOCl4": {"reaction": "3/2 Mo(s) + MoOCl4(g) → 2 MoCl2(s) + 1/2 MoO2(s)", "electronic energy, and free energy at 200, 300 and 400 °C with each gas at 1 bar, in eV": {"rev-vdW-DF2": [-2.94, -1.76, -1.53, -1.3], "r²SCAN+rVV10": [-3.42, -2.24, -2.01, -1.78], "optB88-vdW": [-3.24, -2.06, -1.83, -1.6], "RPBE": [-1.34, -0.16, 0.08, 0.31]}, "agreement": "The functionals disagree on the sign at 300 °C, where they differ by up to 2.09 eV, or 153% of its mean size."}, "O2": {"reaction": "Mo(s) + O2(g) → MoO2(s)", "electronic energy, and free energy at 200, 300 and 400 °C with each gas at 1 bar, in eV": {"rev-vdW-DF2": [-6.27, -5.32, -5.13, -4.94], "r²SCAN+rVV10": [-6.48, -5.53, -5.34, -5.15], "optB88-vdW": [-6.56, -5.61, -5.42, -5.23], "RPBE": [-5.19, -4.23, -4.04, -3.86]}, "agreement": "The functionals agree on the sign at 300 °C, where they differ by up to 1.38 eV, or 28% of its mean size."}}, "decomposition_in_the_gas": {"method": "Single points in Gaussian bases in our DFT code, on PBE0-D3(BJ) structures, for the single steps that a search with the learned potential OrbMol-v2 found likeliest. Saddles have transition-state theory's rates, and bonds that break without one a ceiling, from rejoining at every collision. The rates are for 10 Pa of the vapour in 100 Pa of N2, and are forward ones alone, so less is lost where the products rejoin. Surfaces, chains and routes of several steps aren't counted, and can be far faster. Against 5 measured rates of silanes' and aluminium alkyls' eliminations at high pressure, the rates were off by a mean factor of 18.1 in ωB97M-V, 19.8 in PBE0-D3(BJ) and 86.0 in r²SCAN-D4. As free-energy barriers, in ωB97M-V, 8 differences between them of over 0.2 eV (0.68 on average) were 29% off, and 100% had the right sign. So ωB97M-V missed our pass mark (tenfold, with differences under 50% off and 85% right in sign). No transition metal's rate was checked, nor the slowing at low pressure. These rates aren't in the simulation.", "MoOCl4": {"fastest_at_400_°C": "MoOCl4 → MoOCl3 + Cl", "log10 of a ceiling on the calculated channels' forward rate per second at 200, 300 and 400 °C": {"ωB97M-V": [-3.8, -0.9, 1.0], "PBE0-D3(BJ)": [-5.6, -2.3, -0.1], "r²SCAN-D4": [-8.2, -4.3, -1.8], "ωB97M(2)": [-5.7, -2.4, -0.2], "CCSD(T)": [-4.7, -1.6, 0.4]}}, "O2": {"fastest_at_400_°C": "O2 → 2 O", "log10 of a ceiling on the calculated channels' forward rate per second at 200, 300 and 400 °C": {"ωB97M-V": [-48.3, -38.7, -32.0], "PBE0-D3(BJ)": [-49.1, -39.4, -32.5], "r²SCAN-D4": [-51.4, -41.2, -34.1], "ωB97M(2)": [-47.9, -38.4, -31.7], "CCSD(T)": [-45.8, -36.6, -30.2]}}}}, "simulated_growth": {"about": "Simulated every 25 °C. Growth is the metal's atoms a nm² in the last cycle, and counts from 0.15. It's unlimited, as in chemical vapour deposition, if it's over 30 or if a dose of the precursor by itself still deposits over a quarter as much after 200 to 1,900 s of it, on the shared steps, which lack any traps or routes that this cycle's add. That deposit may then still be changing, by tenfold or more. What one reactant deposits otherwise is named at about that share, and etching is a net loss of the metal. Such rates assume an endless supply of gas. Self-limited growth needn't be saturated, since the cycle may clear the residues that stop a reactant by itself. A window is where growth is self-limited, the metal's share of the deposit is within 9 at.% of the film's, the precursor doesn't go on depositing with its residues, and no foreign solid is named. One is named only if it's favoured at the end of every dose (in unlimited growth, of the precursor's), among the elements and the incomplete set of compounds, nearly all binary, that were calculated. The face also has to hold over one atom a nm² of each of its foreign elements, even if only in whole ligands, so a solid may be favoured within a window too. Of several, the one that gains most for each of its atoms is named, though another may be more stable. All four functionals put every checked deposition from a halide, a carbonyl or RuO4 too far uphill, by about half of its enthalpy's mean size, so a lack of growth, or etching, may be false even where they agree.", "doubt": "Near or below the simulated amounts of O*, DFT's layers rebuild the face or react, so their saturation is unsure, and a real face may go on reacting.", "rev-vdW-DF2": {"outcomes": {"50 to 650 °C": "no growth of Mo, with solid MoO2 favoured"}, "°C": [100, 150, 200, 250, 300, 350, 400], "Mo in a cycle": [0, 0, 0, 0, 0, 0, 0], "Mo from the precursor alone": [0, 0, 0, 0, 0, 0, 0], "at_400_°C_where_the_cycles_give_no_growth": {"left_on_each_nm2": {"O*": 15}}}, "r²SCAN+rVV10": {"outcomes": {"50 to 650 °C": "no growth of Mo, with solid MoO2 favoured"}, "°C": [100, 150, 200, 250, 300, 350, 400], "Mo in a cycle": [0, 0, 0, 0, 0, 0, 0], "Mo from the precursor alone": [0, 0, 0, 0, 0, 0, 0], "at_400_°C_where_the_cycles_give_no_growth": {"left_on_each_nm2": {"O*": 15}}}, "optB88-vdW": {"outcomes": {"50 to 650 °C": "no growth of Mo, with solid MoO2 favoured"}, "°C": [100, 150, 200, 250, 300, 350, 400], "Mo in a cycle": [0, 0, 0, 0, 0, 0, 0], "Mo from the precursor alone": [0, 0, 0, 0, 0, 0, 0], "at_400_°C_where_the_cycles_give_no_growth": {"left_on_each_nm2": {"O*": 16}}}, "RPBE": {"outcomes": {"50 to 650 °C": "no growth of Mo, with solid Mo4O11 favoured"}, "°C": [100, 150, 200, 250, 300, 350, 400], "Mo in a cycle": [0, 0, 0, 0, 0, 0, 0], "Mo from the precursor alone": [0, 0, 0, 0, 0, 0, 0], "at_400_°C_where_the_cycles_give_no_growth": {"left_on_each_nm2": {"O*": 14}}}, "rev-vdW-DF2, if every adsorbate crowds every other": {"50 to 650 °C": "no growth of Mo, with solid MoO2 favoured"}, "rev-vdW-DF2, if a metal atom can join or leave the film with one halogen, as at a kink": {"50 to 650 °C": "no growth of Mo, with solid MoO2 favoured"}}, "one_simulated_cycle": {"about": "Cycle 3 of rev-vdW-DF2's simulation at 400 °C, on each nm². Only the largest amounts are given.", "doses": [{"dose": "MoOCl4", "gases_given_off_less_taken_up": {"O2(g)": 0.025}, "left_after_its_purge": {"O*": 15}}, {"dose": "O2", "gases_given_off_less_taken_up": {"O2(g)": -0.025}, "left_after_its_purge": {"O*": 15}}]}, "simulated_window_up_to_400_°C": {"rev-vdW-DF2": "none", "r²SCAN+rVV10": "none", "optB88-vdW": "none", "RPBE": "none", "agreement": "No functional has one.", "rev-vdW-DF2, if every adsorbate crowds every other": "none", "rev-vdW-DF2, if a metal atom can join or leave the film with one halogen, as at a kink": "none"}}